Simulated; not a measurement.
{"series": "A molecule breaks one of a surface atom's bonds (the etchant: MeOH; the proton's relay: none; the surface: amorphous SiO₂ with 4.1 OH per nm²; the site: 1; the atom's end groups at first: F; the kind of bond: one to the solid; the earlier steps' gas: HF)", "what_changes": "the number of earlier steps on that atom", "about": "These values are gathered from the members' own records, and the series may have further members that aren't given here. A pair of members is compared in the methods that have both. The methods disagree on it if two put it in opposite orders, each by more than any stated margin, and it's otherwise too close to tell if one is within that margin. Signs are counted likewise. A percentage is null where the mean size is within the margin. Agreement between methods doesn't show that they're right.", "quantities": [{"quantity": "the barrier from the lowest earlier minimum on the surface to the saddle, in eV", "methods_and_checks": ["Plane-wave PAW DFT on slabs in VASP 6.6.1, with no zero-point terms. A learned potential proposed the structures, r²SCAN+rVV10 converged them, and any other method is a single point on those. Where 17 saddles from the same search were set against experiments, mostly for small molecules on silicon and metals, r²SCAN+rVV10's energy from the gas was off by 0.38 eV on average (70% of their mean size), and too low in 16. Against seven measured activation energies of eliminations from silanes, halodisilanes and germanes in the gas, r²SCAN+rVV10 with zero-point terms was off by 0.18 eV on average (8%), and missed our mark on the changes between like reactions (0.28 eV off, or about 100% of their mean size). On those molecules ωB97M-V (7%) and CCSD(T) (5%) met our marks. The highest step of one atom's removal didn't predict the measured activation energies of eight whole etches of Si and SiO₂, and missed our mark. Three of those, all by halogens or their atoms, had a stage for which no path to a stable product was found, and the other five were off by 0.8 eV on average (about 80%). These checks, and any counts of repeated searches, are from calculations in our DFT code, another code. The quickest 26 of 28 steps that were searched afresh in both codes had the same sort of outcome, though in one a search found only a part of the path. Their r²SCAN+rVV10 barriers and other energies differed by a mean 0.018 eV (under 2%), and by at most 0.05 eV but for two reaction energies (0.13 and 0.28 eV), whose searches probably found different products. The other 2 weren't compared. RPBE has no dispersion term, so can put a state that dispersion binds, as it does a large adsorbed molecule, far too high. The methods' agreement is therefore also counted without it. A value “on a cluster” is a hybrid's on the slab, corrected to the named method on a cluster that is cut from it, and so isn't independent of that hybrid's."], "members": [{"member": "0, (*O)₃SiF, bond to *O (a back bond)", "note": "Its own record lists a doubt. It counts from a form of the surface 0.25 eV below the prepared one.", "r²SCAN+rVV10": 1.42, "CCSD(T) on a cluster": 1.59, "HSE06-D3(BJ)": 1.48, "rev-vdW-DF2": 1.36, "RPBE": 1.43, "ωB97M-V on a cluster": 1.5}, {"member": "1, (*O)₂SiF₂, bond to *O (a back bond)", "note": "Its own record lists a doubt.", "r²SCAN+rVV10": 1.48, "CCSD(T) on a cluster": 1.73, "HSE06-D3(BJ)": 1.6, "rev-vdW-DF2": 1.49, "RPBE": 1.7, "ωB97M-V on a cluster": 1.64}, {"member": "2, (*O)SiF₃, bond to *O (a back bond)", "note": "Its own record lists a doubt.", "r²SCAN+rVV10": 1.21, "CCSD(T) on a cluster": 1.35, "HSE06-D3(BJ)": 1.21, "rev-vdW-DF2": 1.14, "RPBE": 1.08, "ωB97M-V on a cluster": 1.31}], "agreement": {"margin": 0.03, "all methods but CCSD(T) on a cluster and RPBE and ωB97M-V on a cluster": {"on_each_member's_sign": {"agree": 3, "disagree": 0}, "on_each_pair's_order": {"agree": 3, "disagree": 0}}, "all methods": {"on_each_member's_sign": {"agree": 3, "disagree": 0}, "on_each_pair's_order": {"agree": 3, "disagree": 0}}, "HSE06-D3(BJ) against r²SCAN+rVV10": {"on_each_member's_sign": {"agree": 3, "disagree": 0}, "on_each_pair's_order": {"agree": 3, "disagree": 0}, "mean_difference": 0.06, "mean_absolute_difference_as_percent_of_the_mean_size": 4.4, "mean_absolute_difference_in_changes_between_members_as_percent_of_their_mean_size": 44.4}, "rev-vdW-DF2 against r²SCAN+rVV10": {"on_each_member's_sign": {"agree": 3, "disagree": 0}, "on_each_pair's_order": {"agree": 3, "disagree": 0}, "mean_difference": -0.04, "mean_absolute_difference_as_percent_of_the_mean_size": 3.4, "mean_absolute_difference_in_changes_between_members_as_percent_of_their_mean_size": 29.6}, "CCSD(T) on a cluster against r²SCAN+rVV10": {"on_each_member's_sign": {"agree": 3, "disagree": 0}, "on_each_pair's_order": {"agree": 3, "disagree": 0}, "mean_difference": 0.187, "mean_absolute_difference_as_percent_of_the_mean_size": 13.6, "mean_absolute_difference_in_changes_between_members_as_percent_of_their_mean_size": 40.7}, "RPBE against r²SCAN+rVV10": {"on_each_member's_sign": {"agree": 3, "disagree": 0}, "on_each_pair's_order": {"agree": 3, "disagree": 0}, "mean_difference": 0.0333, "mean_absolute_difference_as_percent_of_the_mean_size": 8.8, "mean_absolute_difference_in_changes_between_members_as_percent_of_their_mean_size": 129.6}, "ωB97M-V on a cluster against r²SCAN+rVV10": {"on_each_member's_sign": {"agree": 3, "disagree": 0}, "on_each_pair's_order": {"agree": 3, "disagree": 0}, "mean_difference": 0.113, "mean_absolute_difference_as_percent_of_the_mean_size": 8.3, "mean_absolute_difference_in_changes_between_members_as_percent_of_their_mean_size": 29.6}}}, {"quantity": "the largest rise on the whole way from the reactants to the products, any desorption included, in eV", "methods_and_checks": ["Plane-wave PAW DFT on slabs in VASP 6.6.1, with no zero-point terms. A learned potential proposed the structures, r²SCAN+rVV10 converged them, and any other method is a single point on those. Where 17 saddles from the same search were set against experiments, mostly for small molecules on silicon and metals, r²SCAN+rVV10's energy from the gas was off by 0.38 eV on average (70% of their mean size), and too low in 16. Against seven measured activation energies of eliminations from silanes, halodisilanes and germanes in the gas, r²SCAN+rVV10 with zero-point terms was off by 0.18 eV on average (8%), and missed our mark on the changes between like reactions (0.28 eV off, or about 100% of their mean size). On those molecules ωB97M-V (7%) and CCSD(T) (5%) met our marks. The highest step of one atom's removal didn't predict the measured activation energies of eight whole etches of Si and SiO₂, and missed our mark. Three of those, all by halogens or their atoms, had a stage for which no path to a stable product was found, and the other five were off by 0.8 eV on average (about 80%). These checks, and any counts of repeated searches, are from calculations in our DFT code, another code. The quickest 26 of 28 steps that were searched afresh in both codes had the same sort of outcome, though in one a search found only a part of the path. Their r²SCAN+rVV10 barriers and other energies differed by a mean 0.018 eV (under 2%), and by at most 0.05 eV but for two reaction energies (0.13 and 0.28 eV), whose searches probably found different products. The other 2 weren't compared. RPBE has no dispersion term, so can put a state that dispersion binds, as it does a large adsorbed molecule, far too high. The methods' agreement is therefore also counted without it. A value “on a cluster” is a hybrid's on the slab, corrected to the named method on a cluster that is cut from it, and so isn't independent of that hybrid's."], "members": [{"member": "0, (*O)₃SiF, bond to *O (a back bond)", "note": "Its own record lists a doubt. It counts from a form of the surface 0.25 eV below the prepared one.", "r²SCAN+rVV10": 1.42, "CCSD(T) on a cluster": 1.59, "HSE06-D3(BJ)": 1.48, "rev-vdW-DF2": 1.36, "RPBE": 1.43, "ωB97M-V on a cluster": 1.5}, {"member": "1, (*O)₂SiF₂, bond to *O (a back bond)", "note": "Its own record lists a doubt.", "r²SCAN+rVV10": 1.48, "CCSD(T) on a cluster": 1.73, "HSE06-D3(BJ)": 1.6, "rev-vdW-DF2": 1.49, "RPBE": 1.7, "ωB97M-V on a cluster": 1.64}, {"member": "2, (*O)SiF₃, bond to *O (a back bond)", "note": "Its own record lists a doubt.", "r²SCAN+rVV10": 1.21, "CCSD(T) on a cluster": 1.35, "HSE06-D3(BJ)": 1.21, "rev-vdW-DF2": 1.14, "RPBE": 1.08, "ωB97M-V on a cluster": 1.31}], "agreement": {"margin": 0.03, "all methods but CCSD(T) on a cluster and RPBE and ωB97M-V on a cluster": {"on_each_member's_sign": {"agree": 3, "disagree": 0}, "on_each_pair's_order": {"agree": 3, "disagree": 0}}, "all methods": {"on_each_member's_sign": {"agree": 3, "disagree": 0}, "on_each_pair's_order": {"agree": 3, "disagree": 0}}, "HSE06-D3(BJ) against r²SCAN+rVV10": {"on_each_member's_sign": {"agree": 3, "disagree": 0}, "on_each_pair's_order": {"agree": 3, "disagree": 0}, "mean_difference": 0.06, "mean_absolute_difference_as_percent_of_the_mean_size": 4.4, "mean_absolute_difference_in_changes_between_members_as_percent_of_their_mean_size": 44.4}, "rev-vdW-DF2 against r²SCAN+rVV10": {"on_each_member's_sign": {"agree": 3, "disagree": 0}, "on_each_pair's_order": {"agree": 3, "disagree": 0}, "mean_difference": -0.04, "mean_absolute_difference_as_percent_of_the_mean_size": 3.4, "mean_absolute_difference_in_changes_between_members_as_percent_of_their_mean_size": 29.6}, "CCSD(T) on a cluster against r²SCAN+rVV10": {"on_each_member's_sign": {"agree": 3, "disagree": 0}, "on_each_pair's_order": {"agree": 3, "disagree": 0}, "mean_difference": 0.187, "mean_absolute_difference_as_percent_of_the_mean_size": 13.6, "mean_absolute_difference_in_changes_between_members_as_percent_of_their_mean_size": 40.7}, "RPBE against r²SCAN+rVV10": {"on_each_member's_sign": {"agree": 3, "disagree": 0}, "on_each_pair's_order": {"agree": 3, "disagree": 0}, "mean_difference": 0.0333, "mean_absolute_difference_as_percent_of_the_mean_size": 8.8, "mean_absolute_difference_in_changes_between_members_as_percent_of_their_mean_size": 129.6}, "ωB97M-V on a cluster against r²SCAN+rVV10": {"on_each_member's_sign": {"agree": 3, "disagree": 0}, "on_each_pair's_order": {"agree": 3, "disagree": 0}, "mean_difference": 0.113, "mean_absolute_difference_as_percent_of_the_mean_size": 8.3, "mean_absolute_difference_in_changes_between_members_as_percent_of_their_mean_size": 29.6}}}, {"quantity": "the saddle's energy from the gas, in eV", "methods_and_checks": ["Plane-wave PAW DFT on slabs in VASP 6.6.1, with no zero-point terms. A learned potential proposed the structures, r²SCAN+rVV10 converged them, and any other method is a single point on those. Where 17 saddles from the same search were set against experiments, mostly for small molecules on silicon and metals, r²SCAN+rVV10's energy from the gas was off by 0.38 eV on average (70% of their mean size), and too low in 16. Against seven measured activation energies of eliminations from silanes, halodisilanes and germanes in the gas, r²SCAN+rVV10 with zero-point terms was off by 0.18 eV on average (8%), and missed our mark on the changes between like reactions (0.28 eV off, or about 100% of their mean size). On those molecules ωB97M-V (7%) and CCSD(T) (5%) met our marks. The highest step of one atom's removal didn't predict the measured activation energies of eight whole etches of Si and SiO₂, and missed our mark. Three of those, all by halogens or their atoms, had a stage for which no path to a stable product was found, and the other five were off by 0.8 eV on average (about 80%). These checks, and any counts of repeated searches, are from calculations in our DFT code, another code. The quickest 26 of 28 steps that were searched afresh in both codes had the same sort of outcome, though in one a search found only a part of the path. Their r²SCAN+rVV10 barriers and other energies differed by a mean 0.018 eV (under 2%), and by at most 0.05 eV but for two reaction energies (0.13 and 0.28 eV), whose searches probably found different products. The other 2 weren't compared. RPBE has no dispersion term, so can put a state that dispersion binds, as it does a large adsorbed molecule, far too high. The methods' agreement is therefore also counted without it. A value “on a cluster” is a hybrid's on the slab, corrected to the named method on a cluster that is cut from it, and so isn't independent of that hybrid's."], "members": [{"member": "0, (*O)₃SiF, bond to *O (a back bond)", "note": "Its own record lists a doubt. It counts from a form of the surface 0.25 eV below the prepared one.", "r²SCAN+rVV10": 0.75, "CCSD(T) on a cluster": 0.97, "HSE06-D3(BJ)": 0.87, "rev-vdW-DF2": 0.71, "RPBE": 1.35, "ωB97M-V on a cluster": 0.89}, {"member": "1, (*O)₂SiF₂, bond to *O (a back bond)", "note": "Its own record lists a doubt.", "r²SCAN+rVV10": 0.63, "CCSD(T) on a cluster": 0.89, "HSE06-D3(BJ)": 0.77, "rev-vdW-DF2": 0.65, "RPBE": 1.32, "ωB97M-V on a cluster": 0.8}, {"member": "2, (*O)SiF₃, bond to *O (a back bond)", "note": "Its own record lists a doubt.", "r²SCAN+rVV10": 0.44, "CCSD(T) on a cluster": 0.69, "HSE06-D3(BJ)": 0.56, "rev-vdW-DF2": 0.44, "RPBE": 1.07, "ωB97M-V on a cluster": 0.57}], "agreement": {"margin": 0.03, "all methods but CCSD(T) on a cluster and RPBE and ωB97M-V on a cluster": {"on_each_member's_sign": {"agree": 3, "disagree": 0}, "on_each_pair's_order": {"agree": 3, "disagree": 0}}, "all methods": {"on_each_member's_sign": {"agree": 3, "disagree": 0}, "on_each_pair's_order": {"agree": 2, "disagree": 0, "too_close_to_tell": 1}}, "HSE06-D3(BJ) against r²SCAN+rVV10": {"on_each_member's_sign": {"agree": 3, "disagree": 0}, "on_each_pair's_order": {"agree": 3, "disagree": 0}, "mean_difference": 0.127, "mean_absolute_difference_as_percent_of_the_mean_size": 20.9, "mean_absolute_difference_in_changes_between_members_as_percent_of_their_mean_size": 6.5}, "rev-vdW-DF2 against r²SCAN+rVV10": {"on_each_member's_sign": {"agree": 3, "disagree": 0}, "on_each_pair's_order": {"agree": 3, "disagree": 0}, "mean_difference": -0.00667, "mean_absolute_difference_as_percent_of_the_mean_size": 3.3, "mean_absolute_difference_in_changes_between_members_as_percent_of_their_mean_size": 19.4}, "CCSD(T) on a cluster against r²SCAN+rVV10": {"on_each_member's_sign": {"agree": 3, "disagree": 0}, "on_each_pair's_order": {"agree": 3, "disagree": 0}, "mean_difference": 0.243, "mean_absolute_difference_as_percent_of_the_mean_size": 40.1, "mean_absolute_difference_in_changes_between_members_as_percent_of_their_mean_size": 12.9}, "RPBE against r²SCAN+rVV10": {"on_each_member's_sign": {"agree": 3, "disagree": 0}, "on_each_pair's_order": {"agree": 2, "disagree": 0, "too_close_to_tell": 1}, "mean_difference": 0.64, "mean_absolute_difference_as_percent_of_the_mean_size": 105.5, "mean_absolute_difference_in_changes_between_members_as_percent_of_their_mean_size": 29.0}, "ωB97M-V on a cluster against r²SCAN+rVV10": {"on_each_member's_sign": {"agree": 3, "disagree": 0}, "on_each_pair's_order": {"agree": 3, "disagree": 0}, "mean_difference": 0.147, "mean_absolute_difference_as_percent_of_the_mean_size": 24.2, "mean_absolute_difference_in_changes_between_members_as_percent_of_their_mean_size": 12.9}}}, {"quantity": "the adsorption energy, in eV", "methods_and_checks": ["Plane-wave PAW DFT on slabs in VASP 6.6.1, with no zero-point terms. A learned potential proposed the structures, r²SCAN+rVV10 converged them, and any other method is a single point on those. Where 17 saddles from the same search were set against experiments, mostly for small molecules on silicon and metals, r²SCAN+rVV10's energy from the gas was off by 0.38 eV on average (70% of their mean size), and too low in 16. Against seven measured activation energies of eliminations from silanes, halodisilanes and germanes in the gas, r²SCAN+rVV10 with zero-point terms was off by 0.18 eV on average (8%), and missed our mark on the changes between like reactions (0.28 eV off, or about 100% of their mean size). On those molecules ωB97M-V (7%) and CCSD(T) (5%) met our marks. The highest step of one atom's removal didn't predict the measured activation energies of eight whole etches of Si and SiO₂, and missed our mark. Three of those, all by halogens or their atoms, had a stage for which no path to a stable product was found, and the other five were off by 0.8 eV on average (about 80%). These checks, and any counts of repeated searches, are from calculations in our DFT code, another code. The quickest 26 of 28 steps that were searched afresh in both codes had the same sort of outcome, though in one a search found only a part of the path. Their r²SCAN+rVV10 barriers and other energies differed by a mean 0.018 eV (under 2%), and by at most 0.05 eV but for two reaction energies (0.13 and 0.28 eV), whose searches probably found different products. The other 2 weren't compared. RPBE has no dispersion term, so can put a state that dispersion binds, as it does a large adsorbed molecule, far too high. The methods' agreement is therefore also counted without it. A value “on a cluster” is a hybrid's on the slab, corrected to the named method on a cluster that is cut from it, and so isn't independent of that hybrid's."], "members": [{"member": "0, (*O)₃SiF, bond to *O (a back bond)", "note": "Its own record lists a doubt. It counts from a form of the surface 0.25 eV below the prepared one.", "r²SCAN+rVV10": -0.67, "CCSD(T) on a cluster": -0.61, "HSE06-D3(BJ)": -0.61, "rev-vdW-DF2": -0.65, "RPBE": -0.08, "ωB97M-V on a cluster": -0.61}, {"member": "1, (*O)₂SiF₂, bond to *O (a back bond)", "note": "Its own record lists a doubt.", "r²SCAN+rVV10": -0.86, "CCSD(T) on a cluster": -0.84, "HSE06-D3(BJ)": -0.83, "rev-vdW-DF2": -0.85, "RPBE": -0.38, "ωB97M-V on a cluster": -0.84}, {"member": "2, (*O)SiF₃, bond to *O (a back bond)", "note": "Its own record lists a doubt.", "r²SCAN+rVV10": -0.77, "CCSD(T) on a cluster": -0.65, "HSE06-D3(BJ)": -0.65, "rev-vdW-DF2": -0.69, "RPBE": -0.01, "ωB97M-V on a cluster": -0.73}], "agreement": {"margin": 0.03, "all methods but CCSD(T) on a cluster and RPBE and ωB97M-V on a cluster": {"on_each_member's_sign": {"agree": 3, "disagree": 0}, "on_each_pair's_order": {"agree": 3, "disagree": 0}}, "all methods": {"on_each_member's_sign": {"agree": 2, "disagree": 0, "too_close_to_tell": 1}, "on_each_pair's_order": {"agree": 2, "disagree": 1}}, "HSE06-D3(BJ) against r²SCAN+rVV10": {"on_each_member's_sign": {"agree": 3, "disagree": 0}, "on_each_pair's_order": {"agree": 3, "disagree": 0}, "mean_difference": 0.07, "mean_absolute_difference_as_percent_of_the_mean_size": 9.1, "mean_absolute_difference_in_changes_between_members_as_percent_of_their_mean_size": 47.4}, "rev-vdW-DF2 against r²SCAN+rVV10": {"on_each_member's_sign": {"agree": 3, "disagree": 0}, "on_each_pair's_order": {"agree": 3, "disagree": 0}, "mean_difference": 0.0367, "mean_absolute_difference_as_percent_of_the_mean_size": 4.8, "mean_absolute_difference_in_changes_between_members_as_percent_of_their_mean_size": 36.8}, "CCSD(T) on a cluster against r²SCAN+rVV10": {"on_each_member's_sign": {"agree": 3, "disagree": 0}, "on_each_pair's_order": {"agree": 3, "disagree": 0}, "mean_difference": 0.0667, "mean_absolute_difference_as_percent_of_the_mean_size": 8.7, "mean_absolute_difference_in_changes_between_members_as_percent_of_their_mean_size": 52.6}, "RPBE against r²SCAN+rVV10": {"on_each_member's_sign": {"agree": 2, "disagree": 0, "too_close_to_tell": 1}, "on_each_pair's_order": {"agree": 2, "disagree": 1}, "mean_difference": 0.61, "mean_absolute_difference_as_percent_of_the_mean_size": 79.6, "mean_absolute_difference_in_changes_between_members_as_percent_of_their_mean_size": 147.4}, "ωB97M-V on a cluster against r²SCAN+rVV10": {"on_each_member's_sign": {"agree": 3, "disagree": 0}, "on_each_pair's_order": {"agree": 3, "disagree": 0}, "mean_difference": 0.04, "mean_absolute_difference_as_percent_of_the_mean_size": 5.2, "mean_absolute_difference_in_changes_between_members_as_percent_of_their_mean_size": 21.1}}}, {"quantity": "the reaction energy, in eV", "methods_and_checks": ["Plane-wave PAW DFT on slabs in VASP 6.6.1, with no zero-point terms. A learned potential proposed the structures, r²SCAN+rVV10 converged them, and any other method is a single point on those. Where 17 saddles from the same search were set against experiments, mostly for small molecules on silicon and metals, r²SCAN+rVV10's energy from the gas was off by 0.38 eV on average (70% of their mean size), and too low in 16. Against seven measured activation energies of eliminations from silanes, halodisilanes and germanes in the gas, r²SCAN+rVV10 with zero-point terms was off by 0.18 eV on average (8%), and missed our mark on the changes between like reactions (0.28 eV off, or about 100% of their mean size). On those molecules ωB97M-V (7%) and CCSD(T) (5%) met our marks. The highest step of one atom's removal didn't predict the measured activation energies of eight whole etches of Si and SiO₂, and missed our mark. Three of those, all by halogens or their atoms, had a stage for which no path to a stable product was found, and the other five were off by 0.8 eV on average (about 80%). These checks, and any counts of repeated searches, are from calculations in our DFT code, another code. The quickest 26 of 28 steps that were searched afresh in both codes had the same sort of outcome, though in one a search found only a part of the path. Their r²SCAN+rVV10 barriers and other energies differed by a mean 0.018 eV (under 2%), and by at most 0.05 eV but for two reaction energies (0.13 and 0.28 eV), whose searches probably found different products. The other 2 weren't compared. RPBE has no dispersion term, so can put a state that dispersion binds, as it does a large adsorbed molecule, far too high. The methods' agreement is therefore also counted without it. A value “on a cluster” is a hybrid's on the slab, corrected to the named method on a cluster that is cut from it, and so isn't independent of that hybrid's."], "members": [{"member": "0, (*O)₃SiF, bond to *O (a back bond)", "note": "Its own record lists a doubt. It counts from a form of the surface 0.25 eV below the prepared one.", "r²SCAN+rVV10": -1.17, "CCSD(T) on a cluster": -1.11, "HSE06-D3(BJ)": -1.12, "rev-vdW-DF2": -1.13, "RPBE": -0.81, "ωB97M-V on a cluster": -1.13}, {"member": "1, (*O)₂SiF₂, bond to *O (a back bond)", "note": "Its own record lists a doubt.", "r²SCAN+rVV10": -0.41, "CCSD(T) on a cluster": -0.33, "HSE06-D3(BJ)": -0.33, "rev-vdW-DF2": -0.39, "RPBE": -0.04, "ωB97M-V on a cluster": -0.37}, {"member": "2, (*O)SiF₃, bond to *O (a back bond)", "note": "Its own record lists a doubt. It's to the lowest product found. The path's own is +0.35 eV in r²SCAN+rVV10.", "r²SCAN+rVV10": 0.12, "HSE06-D3(BJ)": 0.14, "rev-vdW-DF2": 0.04, "RPBE": -0.12}], "agreement": {"margin": 0.03, "all methods but CCSD(T) on a cluster and RPBE and ωB97M-V on a cluster": {"on_each_member's_sign": {"agree": 3, "disagree": 0}, "on_each_pair's_order": {"agree": 3, "disagree": 0}}, "all methods": {"on_each_member's_sign": {"agree": 2, "disagree": 1}, "on_each_pair's_order": {"agree": 2, "disagree": 1}}, "HSE06-D3(BJ) against r²SCAN+rVV10": {"on_each_member's_sign": {"agree": 3, "disagree": 0}, "on_each_pair's_order": {"agree": 3, "disagree": 0}, "mean_difference": 0.05, "mean_absolute_difference_as_percent_of_the_mean_size": 8.8, "mean_absolute_difference_in_changes_between_members_as_percent_of_their_mean_size": 4.7}, "rev-vdW-DF2 against r²SCAN+rVV10": {"on_each_member's_sign": {"agree": 3, "disagree": 0}, "on_each_pair's_order": {"agree": 3, "disagree": 0}, "mean_difference": -0.00667, "mean_absolute_difference_as_percent_of_the_mean_size": 8.2, "mean_absolute_difference_in_changes_between_members_as_percent_of_their_mean_size": 9.3}, "RPBE against r²SCAN+rVV10": {"on_each_member's_sign": {"agree": 2, "disagree": 1}, "on_each_pair's_order": {"agree": 2, "disagree": 1}, "mean_difference": 0.163, "mean_absolute_difference_as_percent_of_the_mean_size": 57.1, "mean_absolute_difference_in_changes_between_members_as_percent_of_their_mean_size": 47.3}, "CCSD(T) on a cluster against r²SCAN+rVV10": {"on_each_member's_sign": {"agree": 2, "disagree": 0}, "on_each_pair's_order": {"agree": 1, "disagree": 0}, "mean_difference": 0.07, "mean_absolute_difference_as_percent_of_the_mean_size": 8.9, "mean_absolute_difference_in_changes_between_members_as_percent_of_their_mean_size": 2.6}, "ωB97M-V on a cluster against r²SCAN+rVV10": {"on_each_member's_sign": {"agree": 2, "disagree": 0}, "on_each_pair's_order": {"agree": 1, "disagree": 0}, "mean_difference": 0.04, "mean_absolute_difference_as_percent_of_the_mean_size": 5.1, "mean_absolute_difference_in_changes_between_members_as_percent_of_their_mean_size": 0.0}}}]}